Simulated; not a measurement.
{"formula": "GeTe", "space_group": "R3m", "property": "point defect", "of": {"defect": "interstitial As"}, "method": {"name": "HSE06 supercell at one k-point, with the atoms relaxed from where r²SCAN+rVV10 left them after a search in PBEsol, and corrected for its size, with r²SCAN+rVV10's changes of energy in a larger supercell of 100 atoms", "program": "VASP 6.6.1, with our DFT code for the band gap and the permittivities, and pydefect 0.10.1 for the correction", "known_error": "This sort of defect wasn't checked systematically, but donors' levels deeper than 0.1 eV were 0.3 eV from measured ones on average, and anion vacancies' 0.5 eV; those tests had no larger supercell and no relaxation in the hybrid. This method failed a later check on impurities in Ge, which was that check's only host with a gap under 1 eV. It missed 9 of 19 measured levels, and we allowed at most a fifth. With each missed one put at a band edge, it was off by 31% of the gap on average, and a guess of mid-gap by 24%. That leaves out 11 more, which it hadn't settled or hadn't been run for."}, "notes": ["Charges from +3 to −3 were calculated, in a supercell of 50 atoms whose images lie 10.8 Å apart. There, at one mean-value k-point, away from Γ, VASP relaxed 26 defect structures with PBEsol, and then, with r²SCAN+rVV10, the best at each charge that the defect held. A relaxation stops, often at its first step in the second functional, once it is predicted to gain under 4 meV more in the first or 8 meV in the second, and that gain is counted. One that runs out of steps may have up to 50 meV left. The size correction (after Kumagai and Oba) uses a static permittivity of 39 to 104 by axis.", "Each charge's spin was chosen at a k-point that splits degenerate levels, and in PBEsol unless another came close there, so a higher one may be the true one. Only its likeliest places were calculated, so a lower one may have been missed. Only the nearest neighbours are listed, so longer bonds may be left out.", "The remaining notes are on the crystal's structure and ground state.", "A real form can lie above another if it is made at high pressure or temperature. DFT can also misrank two forms, as r²SCAN puts rutile above anatase, and hcp Co above bcc.", "Without spin–orbit coupling, a narrow gap in r²SCAN+rVV10 of a compound of Sb, Te, Hg or Tl can be too wide as well as too narrow."], "caution": "Some of these results are doubtful; see the notes after them.", "values": {"host_band_gap_eV": 0.73}, "structure": {"cell": {"a": 4.172, "c": 10.81}, "sites": [["Ge", "3a", 0, 0, 0], ["Te", "3a", 0, 0, 0.4677]], "relaxed_in": "r²SCAN+rVV10", "starting_structure": "a calculated one from the Materials Project"}, "ground_state": {"method": "r²SCAN+rVV10", "program": "our DFT code", "energy_above_hull_meV_per_atom": 24, "magnetic_order": "none"}, "notes_on_the_results": {"notes": ["VASP then relaxed the perfect cell and seven of the defect's structures in HSE06, on the same lattice but without dispersion forces. The perfect cell's atoms moved by up to 0.01 Å, which gained 0.02 eV, and the defect's structures were given the same moves beforehand. The valence-band top is the perfect cell's highest level, moved by r²SCAN's step from its k-point to the true top, and the gap of 0.7 eV is HSE06's by our DFT code. These values leave out spin–orbit coupling, which narrows the ground state's gap by 0.08 eV.", "A carrier is widely spread in the hybrid. In so small a cell its exchange with itself and the size correction then make its level too deep, so that isn't settled. In our tests such acceptors came out 0.15 to 0.35 eV deeper than measured.", "A charge of +2 or +3 isn't counted, since its last carriers are probably the band's own, which only so small a cell holds near the defect.", "With r²SCAN+rVV10, VASP also relaxed the states that are stable or nearly so in a larger supercell, of 100 atoms whose images lie 14.0 Å apart, and corrected them likewise. That changed their energies by −0.21 eV at +3, −0.20 eV at +2, −0.08 eV at +1, −0.27 eV at 0, −0.12 eV at −1, +0.04 eV at −2 and +0.02 eV at −3. HSE06 wasn't run in that cell, and its energies at those charges are given the same changes. A still larger cell might move a level by up to as much again, either way.", "As the Fermi level rises through the gap, the defect's charge seems to go from +3 to +2, then 0, then −1. (+3/+2) isn't settled, and came out 0.06 eV above the valence-band top and 0.67 eV below the conduction-band bottom. (+2/0) isn't settled, and came out 0.09 eV above the valence-band top and 0.63 eV below the conduction-band bottom. It takes more than one electron at once (negative U), and there the charge +1 lies 0.21 eV higher. (0/−1) isn't settled, and came out 0.33 eV above the valence-band top and 0.39 eV below the conduction-band bottom.", "Counting from the valence-band top, the study from r²SCAN+rVV10's energies, in the same gap, has (0/−1) at 0.16 eV.", "At a charge of −1, it has 1 Te at 2.48 Å and 3 Ge at 2.56 Å, and one Te atom has moved 1.2 Å away from it. At a charge of 0, with one unpaired electron and 33% of the atoms' spin on one Te, one As and two Ge, it has 1 Te at 2.48 Å and 3 Ge at 2.57 to 2.60 Å, and one Te atom has moved 1.1 Å away from it. At a charge of +2, with one unpaired electron, it has 1 Te at 2.48 Å and 3 Ge at 2.65 to 2.69 Å, and one Te atom has moved 0.9 Å away from it. At a charge of +3, it has 1 Ge at 2.46 Å and 3 Te at 2.64 to 2.86 Å, and one Ge atom has moved 0.7 Å away from it.", "At a charge of −3 it can rearrange, but the best such structure that was found misses being stable by 0.46 eV where it comes nearest: it has 4 Ge at 2.52 Å and 1 Te at 3.01 Å, and one Te atom has moved 0.8 Å away from it.", "In HSE06 some of the charge is in a band at a charge of −2, so that state is left out.", "The defect's own relaxation in HSE06 gained 0.10 eV at +3, 0.01 eV at +2, 0.02 eV at +1, 0.04 eV at 0, 0.03 eV at −1 and 0.13 eV at −3. At a charge of +2 and 0 a carrier has a wide orbital, which in so small a cell gains up to 0.10 eV too much by exchange with itself, so it may be bound that much less.", "The following capture's numbers are only for information, and aren't settled, since its level isn't. At a charge of 0 the defect can capture an electron from the conduction-band bottom, which frees 0.39 eV. The atoms then move, by 2.7 amu^½ Å in mass-weighted distance, and give 0.09 eV to phonons, so the emission peaks at 0.30 eV. They relax too little within the cell for the phonons' energy to be told from noise, but by a classical estimate the band is 0.16 eV wide at half its height at 300 K. As it came, that energy is 15 meV, for a Huang–Rhys factor of 6.2, which is only for information. The two states' parabolas cross 0.25 eV up, which is the classical barrier to capture without light. Any error in HSE06's gap passes into these energies.", "That near the valence-band top, and at so high a charge, (+3/+2) and (+2/0) may not lie in the gap at all, given the error of the correction for the cell's size. The search stops at a charge of +3, though the defect has more electrons to lose. So a level may be missing where the Fermi level is low.", "This defect has settled charges or levels only in r²SCAN+rVV10, so no other functional confirms them. The defect wasn't calculated in DD-RSH-CAM.", "Across a series of dopants between the atoms in this crystal, r²SCAN+rVV10 and HSE06 agree on the trend of the levels that both give as values. Among 9 dopants, 19 pairs of those levels have the same charges and lie at least 5% of the gap apart in some functional, and both put 19 of these pairs in the same order. That leaves out any level that one of them doesn't settle, on which they may agree less. On whether a dopant can turn positive, negative, both or neither anywhere in the gap, they agree for 14 of the 17 whose stable charges both give. DD-RSH-CAM has too few of those levels to be compared.", "The remaining notes are on the crystal's structure and ground state.", "The crystal lies 24 meV per atom above another structure of this formula, one from Alexandria in space group R-3m, whose strongest bonds, judged by their lengths, form layers."]}, "run_times": {"this_property": ["Our DFT code, r²SCAN single point, 2 runs (2 atoms): 4 s (9×9×9 k-mesh) and 7 s (196 k-points) on 4 vCPUs (Intel Xeon).", "Our DFT code, r²SCAN single point with band energies, 4 runs (2 atoms): from 4 s (432 k-points, bands at 45 k-points) to 12 s (432 k-points, bands at 249 k-points) on 4 vCPUs, summing to 24 s.", "Our DFT code, HSE06 single point with band energies (2 atoms, 7×7×7 k-mesh, bands at 8 k-points): 24 s on 16 vCPUs (AMD EPYC).", "Our DFT code, r²SCAN DFPT Γ-point phonons, permittivity and Born charges with their ground state (2 atoms, 9×9×9 k-mesh, 18×18×18 k-mesh for the density and further k-points of its own for the field's response): 2.0 min on 4 vCPUs (AMD EPYC).", "pydefect, finite-size charge corrections, 45 runs: 2 to 3 s each on 4 vCPUs, summing to 97 s.", "Its runs, timed or not, include those on the perfect crystal, and the semilocal search for the defect's structures."]}}